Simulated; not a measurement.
{"formula": "Ca3Ni2Zn2As4", "space_group": "P-3m1", "property": "relaxed structure and formation energy", "method": {"name": "r²SCAN", "program": "dft", "known_error": "On magnetic metals in our tests, it missed measured formation enthalpies by 0.08 eV per atom and volumes by 2% on average. Its competing phases and elements may have used any of our builds. Put on one zero, their energies agreed within 0.13 meV per atom in nine of ten, but about one magnetic run in fifty ended in another state."}, "notes": ["A learned potential took the relaxation's first steps, and DFT finished it. No distortion of lower symmetry was looked for, except any that an order of spins or orbitals brings, so the crystal may be unstable against one.", "The hull is built from a list of measured and predicted phases of these elements, in the same method. Most of those were relaxed by a learned potential and then loosely by DFT, which in a few left the potential's cell as it was.", "In our tests the cohesive energies of 22 transition metals missed by 0.4 eV per atom on average, and a compound carries its elements' errors in proportion.", "The states at the Fermi level are averaged over about 0.1 eV.", "A label such as Ca1 counts that element's sites, in the structure's order.", "Our list of phases has no other structure of this formula, so none was compared."], "caution": "Some of these results are doubtful; see the notes after them.", "structure": {"cell": {"a": 4.053, "c": 15.365}, "sites": [["Ca", "1a", 0, 0, 0], ["Ca", "2c", 0, 0, 0.2691], ["Ni", "2d", "1/3", "2/3", 0.1351], ["Zn", "2d", "1/3", "2/3", 0.5588], ["As", "2d", "1/3", "2/3", 0.3893], ["As", "2d", "1/3", "2/3", 0.8649]], "relaxed_in": "r²SCAN", "before_relaxation": {"source": "a calculated one from the Alexandria database", "space_group": "P-3m1", "cell": {"a": 4.088, "c": 15.503}, "sites": [["Ca", "1a", 0, 0, 0], ["Ca", "2c", 0, 0, 0.2684], ["Ni", "2d", "1/3", "2/3", 0.1345], ["Zn", "2d", "1/3", "2/3", 0.5585], ["As", "2d", "1/3", "2/3", 0.3883], ["As", "2d", "1/3", "2/3", 0.8648]]}}, "values": {"formation_energy_eV_per_atom": -0.851, "energy_above_hull_meV_per_atom": 45, "cohesive_energy_eV_per_atom": 3.58, "band_gap_eV": 0.0, "states_at_fermi_level_per_eV_per_atom": 0.37, "unenhanced_sommerfeld_coefficient_mJ_per_K2_per_mol_of_atoms": 0.88, "density_g_per_cm3": 5.07, "volume_Å3_per_atom": 19.87, "magnetic_order": "ferromagnetic", "kind_of_order_is_decided_in_this_method": false, "net_moment_μB_per_formula_unit": 0.5, "dimensions_of_bonding": 3, "is_polar": false, "nearest_neighbours_Å": {"Ni–As": 2.34, "Zn–As": 2.47, "Ca–As": 2.98, "Ca–Ni": 3.12}, "neighbours": {"Ca1": "6 Ni at 3.13 Å and 6 As at 3.13 Å [CaAs₆ octahedron, angles 81 to 99°]", "Ca2": "6 As (3 at 2.98 and 3 at 3.12 Å) and 3 Ni at 3.12 Å [CaAs₆ octahedron, angles 81 to 97°]", "Ni": "3 As at 2.34 Å and 6 Ca (3 at 3.12 and 3 at 3.13 Å) [NiAs₃ trigonal plane]", "Zn": "4 As (3 at 2.47 and 1 at 2.60 Å) and 3 Zn at 2.96 Å [ZnAs₄ tetrahedron]", "As1": "4 Zn (3 at 2.47 and 1 at 2.60 Å) and 3 Ca at 2.98 Å", "As2": "3 Ni at 2.34 Å and 6 Ca (3 at 3.12 and 3 at 3.13 Å)"}, "shortest_distances_of_other_pairs_Å": {"Ca–Zn": 3.53}, "lowest_mixture_of_other_formulas": [{"formula": "Ca2ZnAs2", "space_group": "Cmc2_1", "share_of_atoms": 0.535, "formation_energy_eV_per_atom": -1.163, "structure_is_by_analogy": true}, {"formula": "CaNi5As3", "space_group": "Cmcm", "share_of_atoms": 0.289, "formation_energy_eV_per_atom": -0.536, "structure_is_by_analogy": true}, {"formula": "CaZn2As2", "space_group": "P-3m1", "share_of_atoms": 0.134, "formation_energy_eV_per_atom": -0.806, "structure_is_from": "the Materials Project"}, {"formula": "NiZn", "space_group": "P4/mmm", "share_of_atoms": 0.043, "formation_energy_eV_per_atom": -0.254, "structure_is_from": "the Materials Project"}], "energy_above_that_mixture_meV_per_atom": 45}, "notes_on_the_results": {"notes": ["Through its 6 As, Ca1 shares faces with 2 Ca, edges with 6 Ca and 6 Ni, and corners with 12 Ca (Ca–As–Ca 136°) and 6 Ni. Through its 6 As, Ca2 shares a face with 1 Ca, edges with 6 Ca, 3 Ni and 3 Zn, and corners with 6 Ca (Ca–As–Ca 136°), 3 Ni and 6 Zn. Through its 3 As, Ni shares edges with 6 Ca, and corners with 6 Ca and 6 Ni (Ni–As–Ni 120°). Through its 4 As, Zn shares edges with 3 Ca and 3 Zn, and corners with 6 Ca and 6 Zn (Zn–As–Zn 110°).", "The formation energy is relative to fcc Ca, ferromagnetic fcc Ni, hcp Zn and black As (not its usual form).", "The magnetic order is undecided, since the lowest states are too close to rank with confidence. DFT often gives a metal weak moments that the real one lacks, so this one's may not be real."]}, "run_times": {"relaxation_and_ground_state": ["The learned potential PET-OMat, first guess at the structure, which DFT may not use (11 atoms): 11 s on 4 vCPUs (AMD EPYC).", "r²SCAN single point, 4 runs (11 atoms): from 10 s (225 k-points, light settings) to 53 s (225 k-points, spin-polarised, light settings) on 4 vCPUs (AMD EPYC), summing to 1.7 min.", "r²SCAN single point, 11 runs (spin-polarised): from 8 s (11 atoms, 288 k-points, light settings) to 51 s (44 atoms, 72 k-points, light settings) on 16 vCPUs (AMD EPYC), summing to 4.0 min.", "r²SCAN relaxation, 2 runs (11 atoms, 225 k-points, spin-polarised, 5 steps): 12 to 13 s each on 16 vCPUs (AMD EPYC).", "r²SCAN single point with band energies (11 atoms, 576 k-points, bands at 122 k-points, spin-polarised): 32 s on 16 vCPUs (AMD EPYC).", "Together these used 88 vCPU-minutes."]}}